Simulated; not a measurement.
{"formula": "Y4Hf3O12", "space_group": "P-1", "property": "point defect", "of": {"defect": "Hf on Y's site", "site": ["Y", "2i", 0.1139, 0.1332, 0.4016]}, "method": {"name": "HSE06 supercell at one k-point, with the atoms held where r²SCAN left them after a search in PBEsol, and corrected for its size", "program": "VASP 6.6.1, with our DFT code for the band gap and the permittivities, and pydefect 0.10.1 for the correction"}, "notes": ["Where Hf has a partly filled d or f shell, its levels are less sure, since its structures and spins come from semilocal functionals, and a hybrid too can misplace such a shell.", "Only the nearest neighbours are listed, so longer bonds may be left out.", "The remaining notes are on the crystal's structure and ground state.", "The gap in r²SCAN is typically 20 to 30% too narrow, by our tests."], "caution": "Some of these results are doubtful; see the notes after them.", "structure": {"cell": {"a": 6.336, "b": 6.432, "c": 12.714, "alpha": 99.26, "beta": 99.21, "gamma": 99.31}, "sites": [["Y", "2i", 0.1139, 0.1332, 0.4016], ["Y", "2i", 0.1909, 0.3888, 0.6822], ["Y", "2i", 0.2045, 0.3902, 0.1815], ["Y", "2i", 0.358, 0.6951, 0.9483], ["Hf", "2i", 0.1073, 0.1426, 0.9055], ["Hf", "2i", 0.3525, 0.6708, 0.4476], ["Hf", "2i", 0.4911, 0.9929, 0.7467], ["O", "2i", 0.0647, 0.8337, 0.9622], ["O", "2i", 0.0698, 0.4129, 0.8426], ["O", "2i", 0.0916, 0.8182, 0.4615], ["O", "2i", 0.0952, 0.4338, 0.343], ["O", "2i", 0.1796, 0.0545, 0.7165], ["O", "2i", 0.1851, 0.0328, 0.2039], ["O", "2i", 0.3132, 0.402, 0.028], ["O", "2i", 0.3287, 0.423, 0.534], ["O", "2i", 0.4223, 0.076, 0.9046], ["O", "2i", 0.4263, 0.7005, 0.2944], ["O", "2i", 0.4273, 0.6835, 0.7783], ["O", "2i", 0.476, 0.1161, 0.4106]], "relaxed_in": "r²SCAN", "starting_structure": "a guess, made by putting other elements into another crystal's structure, and relaxing or resizing it with learned potentials"}, "values": {"host_band_gap_eV": 6.12, "stable_charges": [1, -1], "transition_levels": [{"charges": "+1/-1", "above_valence_band_eV": 5.19, "below_conduction_band_eV": 0.92}]}, "ground_state": {"method": "r²SCAN", "program": "our DFT code", "energy_above_hull_meV_per_atom": 10, "magnetic_order": "none"}, "notes_on_the_results": {"notes": ["Charges from +1 to −1 were calculated, in a supercell of 114 atoms whose images lie 9.7 Å apart. There, at one mean-value k-point, away from Γ, VASP relaxed 13 defect structures with PBEsol, and then, with r²SCAN, the best at each charge that the defect held. A relaxation stops, often at its first step in the second functional, once it is predicted to gain under 4 meV more in the first or 8 meV in the second, and that gain is counted. One that runs out of steps may have up to 50 meV left. The size correction (after Kumagai and Oba) uses a static permittivity of 17 to 21 by axis. Of three sites it is on the one that is lowest at a charge of +1, by 0.05 and 0.14 eV in PBEsol. Its other charges were started only there, and on another site its levels may differ. Of the four sites that Y has, only three were calculated.", "VASP then ran HSE06 on four of the defect's structures and on the perfect cell, with the atoms held. Those are the states that were stable in r²SCAN or might become so, with any other spin that lay lowest in PBEsol but that neither of the two could hold, and the hybrid hasn't tested any other charge. The valence-band top is the perfect cell's highest level, moved by r²SCAN's step from its k-point to the true top, and the gap of 6.1 eV is HSE06's by our DFT code. These values leave out spin–orbit coupling, which hardly changes the ground state's gap.", "As the Fermi level rises through the gap, the defect's charge goes from +1 to −1. (+1/−1) lies 5.19 eV above the valence-band top and 0.92 eV below the conduction-band bottom. It takes more than one electron at once (negative U), and there the charge 0 lies 0.14 eV higher.", "Counting from the valence-band top, the study from r²SCAN's energies, in the same gap, has (+1/0) at 5.14 eV; (0/−1) at 5.15 eV. That study's energy at a charge of 0 isn't plain r²SCAN's, whose self-interaction tends to spread a carrier. The trapped electron's energy is taken from its orbital, as calculated in the same structure without that carrier. Not all of that study's levels are settled.", "At a charge of +1, it has 7 O at 2.03 to 2.82 Å, where Y had 7 O at 2.20 to 2.62 Å. At a charge of −1, it has 7 O at 2.02 to 2.33 Å, where Y had 7 O at 2.20 to 2.62 Å.", "With self-interaction taken out, the study in r²SCAN traps an electron 0.98 eV from the conduction-band bottom, at a charge of 0. Methods can differ by half an eV or more on such a carrier, even on one structure.", "HSE06 often makes so wide a gap too narrow, by a few tenths of an eV or, in the widest, by over 2 eV, so levels may lie further from one edge or both than is given, and one just inside the true gap may be missed.", "The remaining notes are on the crystal's structure and ground state.", "The crystal lies 10 meV per atom above another structure of this formula, one from our own calculations in space group P-1 too but with its atoms arranged differently."], "on_the_method": {"known_error": "This sort of defect wasn't checked systematically, but donors' levels deeper than 0.1 eV were 0.3 eV from measured ones on average, and anion vacancies' 0.5 eV."}}, "run_times": {"this_property": ["Our DFT code, r²SCAN single point (38 atoms, 24 k-points): 10 s on 16 vCPUs (AMD EPYC).", "Our DFT code, HSE06 single point with band energies (38 atoms, 12 k-points, bands at 6 k-points): 7.8 min on 16 vCPUs (AMD EPYC).", "Our DFT code, r²SCAN single point with band energies (38 atoms, 50 k-points, bands at 4 k-points): 20 s on 16 vCPUs (Intel Xeon).", "Our DFT code, r²SCAN DFPT Γ-point phonons, permittivity and Born charges with their ground state (38 atoms, 24 k-points, further k-points of its own for the field's response): 3.6 min on 16 vCPUs (AMD EPYC).", "pydefect, finite-size charge corrections, 22 runs: 2 to 6 s each on 4 vCPUs (AMD EPYC), summing to 67 s.", "Its runs, timed or not, include those on the perfect crystal, and the semilocal search for the defect's structures."]}}